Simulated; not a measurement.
{"formula": "RbSrDyCl6", "space_group": "P-31c", "property": "band gap", "method": {"name": "HSE06, without phonons or spin–orbit coupling", "program": "our DFT code"}, "notes": ["Real 4f levels can lie within the gap, and absorb light below it.", "The remaining notes are on the crystal's structure and ground state.", "Dy is calculated as trivalent, with its 4f electrons held in the core, so their moment and levels are left out. Its PAW file is pslibrary's, regenerated with an added f projector that was set by agreement with VASP."], "structure": {"cell": {"a": 7.314, "c": 13.048}, "sites": [["Rb", "2b", 0, 0, 0], ["Sr", "2c", "1/3", "2/3", 0.25], ["Dy", "2d", "2/3", "1/3", 0.25], ["Cl", "12i", 0.0251, 0.3856, 0.634]], "relaxed_in": "r²SCAN+rVV10", "starting_structure": "a calculated one from the Alexandria database"}, "values": {"band_gap_eV": 6.93, "gap_type": "indirect", "valence_top_at": "Γ", "conduction_bottom_at": "M", "least_direct_gap_eV": 6.97, "least_direct_gap_at": "M"}, "ground_state": {"method": "r²SCAN+rVV10", "program": "our DFT code", "energy_above_hull_meV_per_atom": 53, "band_gap_eV": 6.03, "magnetic_order_without_4f_moments": "none"}, "notes_on_the_results": {"on_the_method": {"known_error": "In our tests on 19 halides to which it gave over 6 eV, HSE06 was 2 eV narrower than the measured gap on average."}}, "run_times": {"this_property": ["Our DFT code, HSE06 single point with band energies (18 atoms, 12 k-points, bands at 4 k-points): 3.1 min on 16 vCPUs (Intel Xeon)."]}}